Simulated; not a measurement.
{"formula": "TiBe2", "space_group": "Fd-3m", "property": "magnetic ground state among collinear orders", "method": {"name": "r²SCAN", "program": "dft", "known_error": "On metals with no moment on V to Ni or in an f shell in our tests, it told rightly whether a magnet has a net moment or is an antiferromagnet in 4 of 7, gave moments to 7 of 18 that have no magnetic order, and made weak magnets' moments several times too large. Its competing phases and elements may have used one too. Put on one zero, their energies agreed within 0.13 meV per atom in nine of ten, but about one magnetic run in fifty ended in another state."}, "notes": ["The moments are spins alone, and a site's is that within a sphere whose radius is about 0.4 of its atom's shortest bond.", "The polarisation is averaged over about 0.1 eV.", "r²SCAN can give a metal moments that are too large, or that the real one lacks, and can choose the wrong order."], "caution": "Some of these results are doubtful; see the notes after them.", "values": {"magnetic_order": "ferromagnetic", "kind_of_order_is_decided_in_this_method": true, "net_moment_μB_per_formula_unit": 1.25, "magnetisation_T": 0.44, "site_moments_μB": {"Ti": 0.88}, "spin_polarisation_at_fermi_level_percent": 43, "list_of_orders": [{"order": "parallel spins", "energy_meV_per_magnetic_atom": 0}, {"order": "spins opposed in 1/4 of the Ti–Ti pairs at 2.78 Å and 7/12 at 5.33 Å", "energy_meV_per_magnetic_atom": 78}, {"order": "spins opposed in 1/4 of the Ti–Ti pairs at 2.78 Å and 3/4 at 5.33 Å", "energy_meV_per_magnetic_atom": 80}, {"order": "spins opposed in half of the Ti–Ti pairs at 2.78 Å and half at 5.33 Å (0.6 μB on Ti)", "energy_meV_per_magnetic_atom": 130}]}, "structure": {"origin_choice": 2, "cell": {"a": 6.432}, "sites": [["Ti", "8a", 0.125, 0.125, 0.125], ["Be", "16d", 0.5, 0.5, 0.5]], "relaxed_in": "r²SCAN", "starting_structure": "a calculated one from the Materials Project"}, "measured": ["Measurements find no magnetic order, down to below 10 K, by magnetic susceptibility (Acker et al., Journal of Magnetism and Magnetic Materials, 1981)."], "ground_state": {"method": "r²SCAN", "program": "dft", "energy_above_hull_meV_per_atom": 0}, "notes_on_the_results": {"notes": ["By their coarse meshes of k-points, the list's energies can be several meV off.", "This is the lowest state found from seven collinear starts. The list's distances and energies, per Ti, are from rougher runs with fewer k-points, on the structure relaxed from parallel spins. With the two compared states relaxed and with the full k-points, the best other state lies 74 meV per Ti higher. The list leaves out further states, from +173 up."]}}